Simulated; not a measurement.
{"formula": "Ba4BiO6", "space_group": "R-3c", "property": "dielectric response", "method": {"name": "PBEsol perturbation theory, at 0 K", "program": "dft", "known_error": "In our tests of PBEsol on magnetic insulators, nearly all with a U, the electronic permittivity was typically 17% above the measured one (17 crystals, whose mean errors ran from 5 to 40%), and the static one typically 15% off, mostly too high, and at worst by about 43% (19, many measured at room temperature)."}, "notes": ["HSE06, or a U, can also open a gap in a crystal that is really a metal, and an insulator's response then doesn't apply to it.", "The remaining notes are on the crystal's structure and ground state.", "Without a U, r²SCAN can turn an insulating oxide or halide with moments into a metal.", "r²SCAN can give a metal moments that are too large, or that the real one lacks, and can choose the wrong order."], "caution": "Some of these results are doubtful; see the notes after them.", "structure": {"cell": {"a": 10.596, "c": 12.969}, "sites": [["Ba", "6a", 0, 0, 0.25], ["Ba", "18e", 0.3596, 0, 0.25], ["Bi", "6b", 0, 0, 0], ["O", "36f", 0.0271, 0.1874, 0.3974]], "relaxed_in": "r²SCAN", "starting_structure": "a calculated one from the Alexandria database"}, "values": {"static_permittivity": null, "electronic_permittivity": null, "ionic_permittivity": null, "refractive_index": null, "principal_refractive_indices": null, "birefringence": null, "reflectance_below_the_gap": null, "electronic_polarisability_Å3_per_formula_unit": null, "static_permittivity_tensor": null, "electronic_permittivity_tensor": null, "born_charges_e": null, "infrared_active_frequencies_cm-1": null, "permittivity_that_each_adds": null, "other_optical_frequencies_cm-1": null, "highest_polar_longitudinal_frequency_cm-1": null}, "ground_state": {"method": "r²SCAN", "program": "dft", "energy_above_hull_meV_per_atom": 36, "magnetic_order": "ferromagnetic", "kind_of_order_is_decided_in_this_method": false}, "notes_on_the_results": {"notes": ["No permittivity is given. In r²SCAN the gap is under 0.3 eV, so the crystal was relaxed again in PBEsol. These results are for that crystal, and the structure that is given is the one from which it began. The new cell is 2.8% smaller. In PBEsol the crystal has no gap, so it screens a steady field completely.", "The crystal has no gap in r²SCAN, and a separate run found one of 0.39 eV in HSE06. Spin–orbit coupling, which is left out, may narrow or close this gap. In our tests on 266 insulators with bismuth, it took 0.45 eV off the gap in the median, and up to 1.7.", "The remaining notes are on the crystal's structure and ground state.", "The magnetic order is undecided, since no order with opposed spins was tried.", "The ground state's Fermi level lies about 0.7 eV above a gap of about 0.8 eV, with 2 electrons between them for every 22 atoms, and about 0.6 eV below a gap of about 1.3 eV, with 2 holes between them for every 22 atoms.", "By the formula's charges, its Bi has a partly filled s shell, so in the real crystal those ions may split into two valences, and have no moments. In our tests the lowest forms of BaBiO₃, SrBiO₃ and BiO₂ had two Bi sites and no moments."]}, "run_times": {"this_property": ["PBEsol single point (22 atoms, 3×3×3 k-mesh, spin-polarised): 15 s on 4 vCPUs (AMD EPYC).", "PBEsol single point (22 atoms, 256 k-points, spin-polarised): 15 s on 16 vCPUs (AMD EPYC).", "PBEsol relaxation (22 atoms, 108 k-points, spin-polarised, 6 steps): 15 s on 16 vCPUs (AMD EPYC).", "PBEsol single point with band energies, 2 runs (22 atoms, 256 k-points, spin-polarised): 14 s (bands at 9 k-points) and 34 s (bands at 69 k-points) on 16 vCPUs (AMD EPYC).", "Together these used 22 vCPU-minutes."]}}